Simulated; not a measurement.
{"formula": "CaLaCu4Si2", "space_group": "P-6m2", "property": "electric field gradients and quadrupole couplings", "method": {"name": "r²SCAN", "program": "dft", "known_error": "In our tests on 74 crystals, 83 quadrupole couplings of various elements lay typically 10% from the measured ones, and within 25% four times in five, though small ones can be far off."}, "notes": ["The gradients are for atoms at rest. Vzz is the tensor's principal value of largest size. A coupling is the size of eQVzz/h, for the isotope's tabulated quadrupole moment Q (Stone, IAEA, INDC(NDS)-0833, 2021). A site's number counts its element's sites in the structure's order."], "caution": "Some of these results are doubtful; see the notes after them.", "structure": {"cell": {"a": 4.084, "c": 10.099}, "sites": [["Ca", "1a", 0, 0, 0], ["La", "1d", "1/3", "2/3", 0.5], ["Cu", "2g", 0, 0, 0.2849], ["Cu", "2h", "1/3", "2/3", 0.1963], ["Si", "2i", "2/3", "1/3", 0.2575]], "relaxed_in": "r²SCAN", "starting_structure": "a calculated one from the Open Quantum Materials Database"}, "values": {"sites": {"Ca": {"Vzz_1e21_V_per_m2": -2.13, "asymmetry": 0.0, "isotope": "43Ca", "quadrupole_coupling_size_MHz": 2.1, "highest_NQR_line_MHz": 0.451}, "La": {"Vzz_1e21_V_per_m2": -8.19, "asymmetry": 0.0, "isotope": "139La", "quadrupole_coupling_size_MHz": 40.8, "highest_NQR_line_MHz": 8.74}, "Cu1": {"Vzz_1e21_V_per_m2": 4.85, "asymmetry": 0.0, "Vzz_axis": "along c", "isotope": "63Cu", "quadrupole_coupling_size_MHz": 25.8, "highest_NQR_line_MHz": 12.9}, "Cu2": {"Vzz_1e21_V_per_m2": 5.24, "asymmetry": 0.0, "Vzz_axis": "along c", "isotope": "63Cu", "quadrupole_coupling_size_MHz": 27.9, "highest_NQR_line_MHz": 13.9}, "Si": {"Vzz_1e21_V_per_m2": 1.45, "asymmetry": 0.0}}}, "ground_state": {"method": "r²SCAN", "program": "dft", "energy_above_hull_meV_per_atom": 68, "magnetic_order": "none"}, "notes_on_the_results": {"notes": ["By Löwdin's projections, Cu1's d orbitals hold 9.71 electrons, and dxy + dx²−y² − (dxz + dyz)/2 − dz² is −0.05, with z along the axis of Vzz; Cu2's d orbitals hold 9.73 electrons, and dxy + dx²−y² − (dxz + dyz)/2 − dz² is −0.05, with z along the axis of Vzz. These counts move charge from anions to cations, so they compare only between sites with like neighbours, and to about 0.03 electron. A positive imbalance makes Vzz more positive, but uneven p orbitals, which aren't counted, often outweigh it.", "At Ca, La and Si, a coarser mesh of k-points may change the gradient by up to a quarter, or by 0.04 × 10²¹ V/m² where it is small.", "The remaining notes are on the crystal's structure and ground state.", "No moments are counted, by the atomic spheres and the net moment, but the run that gives the ground state's energy is spin-polarised, which the real crystal may not be. Its spin density's absolute value adds up to 0.06 μB per atom. Other results here may be for a state without spin."]}, "run_times": {"this_property": ["r²SCAN single point with electric field gradients (8 atoms, 3,200 k-points): 20 s on 16 vCPUs (AMD EPYC).", "r²SCAN single point with electric field gradients (8 atoms, 1,792 k-points): 64 s on 4 vCPUs (Intel Xeon).", "r²SCAN single point (8 atoms, 720 k-points, spin-polarised): 3.0 min on 4 vCPUs (Intel Xeon).", "Together these used 22 vCPU-minutes."]}}